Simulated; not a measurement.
{"formula": "Co5Ir", "space_group": "Pmmn", "property": "Bader charges", "method": {"name": "r²SCAN, with Bader's analysis of the density", "program": "our DFT code", "known_error": "In our tests on over 100 crystals, our DFT code's and VASP's mean charges of an element differed by 0.01 e in the median, and by about 0.3 e at most, in perchlorates, where our DFT code's match a calculation with all the electrons."}, "notes": ["Sites are numbered by element in the order of the structure's list, and are given only where an element's atoms differ by 0.05 e or more.", "A Bader charge is not an oxidation state: in a salt it's usually smaller, and in an alloy it also counts how the atoms share the space.", "Our own script averages the atoms' charges, and gives any maximum of the density on a bond between two like atoms of a non-metal or metalloid to those atoms.", "Electrons between the atoms, as in an electride, count as an atom's unless the density has a maximum there.", "The values leave out spin–orbit coupling.", "The remaining notes are on the crystal's structure and ground state.", "r²SCAN puts the magnetic metals Cr, Fe and Co too low in energy beside many of their compounds, so one that has been made can seem unstable, most of all where that element is among its competing phases.", "The magnetic orders were compared without spin–orbit coupling, which is strong on Ir, and can change which is lowest.", "r²SCAN can give a metal moments that are too large, or that the real one lacks, and can choose the wrong order."], "values": {"mean_charges_e": {"Co": 0.17, "Ir": -0.85}, "charges_of_unlike_sites_e": {"Co1": 0.14, "Co2": 0.14, "Co3": 0.21}, "mean_basin_volumes_Å3": {"Co": 10.6, "Ir": 16.9}}, "structure": {"origin_choice": 2, "cell": {"a": 3.587, "b": 7.627, "c": 5.1}, "sites": [["Co", "2a", 0.25, 0.25, 0.124], ["Co", "4e", 0.25, 0.5814, 0.1189], ["Co", "4e", 0.25, 0.5834, 0.6339], ["Ir", "2a", 0.25, 0.25, 0.6234]], "relaxed_in": "r²SCAN", "starting_structure": "a calculated one from the Alexandria database"}, "ground_state": {"method": "r²SCAN", "program": "our DFT code", "energy_above_hull_meV_per_atom": 15, "magnetic_order": "ferromagnetic"}, "run_times": {"this_property": ["Our DFT code, r²SCAN single point with Bader charges (12 atoms, 630 k-points, spin-polarised): 1.9 min on 16 vCPUs (Intel Xeon)."]}}